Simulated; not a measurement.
{"formula": "Mg(OH)2", "space_group": "P-3m1", "property": "the elastic constants, and the bulk, shear and Young's moduli", "method": {"name": "small strains, starting from the crystal as relaxed in r²SCAN", "program": "VASP 6.6.1", "run_in": "r²SCAN", "as_run": ["VASP strained the relaxed crystal, in r²SCAN."], "by_quantity": ["bulk modulus: r²SCAN, Hill's mean"], "in_general": "The cell is strained slightly along each independent direction, its atoms are relaxed, and the elastic constants are read from the stresses, in the ground state's own method and magnetic order. The moduli are Hill's means for a dense polycrystal at 0 K. They say how a perfect crystal gives at first, and nothing of when it yields or breaks. Our DFT code, VASP or ABINIT gives the forces and stresses, and our own scripts fit the constants to them. Outside our DFT code they also relax the atoms, and they correct VASP's stress for its cutoff."}, "notes": ["VASP strained the relaxed crystal, in r²SCAN."], "structure": {"cell": {"a": 3.137, "c": 4.667}, "sites": [["Mg", "1a", 0, 0, 0], ["O", "2d", "1/3", "2/3", 0.2218], ["H", "2d", "1/3", "2/3", 0.4275]], "relaxed_in": "r²SCAN", "starting_structure": "a measured one from the Crystallography Open Database"}, "values": {"bulk_modulus_in_GPa": 56, "shear_modulus_in_GPa": 43, "Young's_modulus_in_GPa": 102}, "notes_on_the_results": {"notes": ["Elastic constants in GPa (atoms relaxed under strains of about 1%, x along a and y in the plane of a and b): C₁₁ = 174, C₁₂ = 48.8, C₁₃ = 13.6, C₃₃ = 67.4, C₄₄ = 28.0, C₁₄ = −1.2.", "A polycrystal, by Hill's mean: bulk modulus 55.7 GPa, shear modulus 42.6 GPa, Young's modulus 102 GPa, Poisson's ratio 0.20."]}, "run_times": {"this_calculation": ["The learned potential PET-OMat, finite-difference Hessian to precondition DFT's relaxation, 5 runs (5 atoms): 9 to 10 s each on 4 vCPUs (AMD EPYC), summing to 47 s.", "VASP, r²SCAN relaxation in a fixed cell for the elastic constants, 5 runs (5 atoms, 450 k-points): from 35 s (1 step) to 2.3 min (3 steps) on 4 vCPUs (AMD EPYC), summing to 9.6 min.", "Together these used 42 vCPU-minutes."]}}